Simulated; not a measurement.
{"formula": "RuIn2", "space_group": "P4/mmm", "property": "band gap", "method": {"name": "HSE06, without phonons or spin–orbit coupling", "program": "dft", "known_error": "In our tests HSE06 closed several narrow gaps, of up to 0.3 eV, and an optical one of 0.75 eV. A zero can also be false where the real crystal has a lower symmetry."}, "values": {"band_gap_eV": 0.0, "band_gap_with_spin_orbit_eV": null}, "structure": {"cell": {"a": 4.554, "c": 3.045}, "sites": [["Ru", "1a", 0, 0, 0], ["In", "2e", 0, 0.5, 0.5]], "relaxed_in": "r²SCAN", "starting_structure": "a calculated one from the Alexandria database"}, "ground_state": {"method": "r²SCAN", "program": "dft", "energy_above_hull_meV_per_atom": 48, "band_gap_eV": 0.0, "magnetic_order": "none"}, "notes_on_the_results": {"notes": ["HSE06 with spin–orbit coupling wasn't run, since so plain a metal would have no gap with it either."]}, "run_times": {"this_property": ["HSE06 single point with band energies (3 atoms, 250 k-points, bands at 8 k-points): 10 s on 16 vCPUs (AMD EPYC)."]}}